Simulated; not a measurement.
{"formula": "VO(PO4)", "space_group": "P4_2/mbc", "property": "elastic stiffness", "method": {"name": "r²SCAN, from the stresses under small strains with the atoms relaxed, at 0 K", "program": "dft", "known_error": "In our tests of r²SCAN on semiconductors and insulators without moments, the bulk modulus was typically 6% from the measured one (167 crystals), and the shear modulus 4%, mostly too high (57)."}, "notes": ["The remaining notes are on the crystal's structure and ground state.", "In our tests on thirteen oxides of pentavalent V, the gap in r²SCAN was from 13% narrower than the measured one to 30% wider, and more often wider."], "caution": "Some of these results are doubtful; see the notes after them.", "values": {"bulk_modulus_GPa": null, "shear_modulus_GPa": null, "young_modulus_GPa": null, "poisson_ratio": null, "elastically_stable": null, "elastic_constants_GPa": null, "density_g_per_cm3": 3.01}, "structure": {"cell": {"a": 9.094, "c": 8.648}, "sites": [["V", "8h", 0.092, 0.2492, 0], ["P", "4b", 0, 0, 0.25], ["P", "4d", 0, 0.5, 0.25], ["O", "8h", 0.2528, 0.3092, 0], ["O", "16i", 0.0042, 0.6378, 0.149], ["O", "16i", 0.0968, 0.0992, 0.1495]], "relaxed_in": "r²SCAN", "starting_structure": "a calculated one from the Materials Project"}, "ground_state": {"method": "r²SCAN", "program": "dft", "energy_above_hull_meV_per_atom": 11, "magnetic_order": "none"}, "notes_on_the_results": {"notes": ["A strain of about 1% moves atoms by up to 0.21 Å, too far for the stresses to be taken as linear in it, so there are no reliable elastic constants. The crystal is very soft along that motion, or unstable. Atoms of the site O2, counting that element's sites in the structure's order, move furthest, one of them roughly along [1−11], under the strain ε₂ = −1%, ε₅ = +1.5% (x along a and y in the plane of a and b).", "A linear fit to the stresses all the same gives, in GPa, C₁₁ = 41.0, C₁₂ = 9.4, C₁₃ = 20.2, C₃₃ = 204, C₄₄ = 0.9, C₆₆ = 24.7 (atoms relaxed under strains of about 1%, x along a and y in the plane of a and b). Hill's mean of those gives a bulk modulus of 33.9 GPa and a shear modulus of 11.5 GPa. These numbers may be far off, and don't count as results.", "The remaining notes are on the crystal's structure and ground state.", "The crystal lies 11 meV per atom above another structure of this formula, a measured one (COD 1526138) in space group Pnma."]}, "run_times": {"this_property": ["r²SCAN relaxation in a fixed cell for the elastic constants, 4 runs (56 atoms, 36 k-points): from 64 s (5 steps) to 2.7 min (9 steps) on 16 vCPUs (Intel Xeon), summing to 6.2 min."]}}